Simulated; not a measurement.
{"title": "The residual resistivity of NiAl (CsCl type) with Al on sites of Ni, 2.8 for each 100 of all its sites, which is 6% of its Ni sites", "composition, at.%": {"Ni": 47.2, "Al": 52.8}, "the perfect crystal": "NiAl (CsCl type), Pm-3m (221)", "series": ["The residual resistivity of NiAl (CsCl type) with Al on sites of Ni", "The residual resistivity of NiAl (CsCl type) with defects, about 3 for each 100 of all the crystal's sites", "The residual resistivity of aluminides with Al on sites of the other element, about 3 for each 100 of all the crystal's sites"], "method": "The Kubo–Greenwood formula, summed by our own script on the levels and velocities of plane-wave PAW DFT in VASP 6.6.1, in r²SCAN, PBEsol and LDA, all on structures that PBEsol relaxed at 400 eV on 2×2×2 k-points. Each method has one self-consistent run on each cell, on 8 other inequivalent k-points, at 400 eV, with a Gaussian smearing of 0.1 eV and the PBE PAW datasets Al and Ni. These cells have no spin, since PBEsol, begun with parallel moments, had kept none over 0.15 μB by the end of its relaxation, though its iterations can lose weak ones. A periodic cell conducts perfectly by itself, so each one's conductivity, as a mean over directions, was summed with an added scattering rate η of 0.1 to 0.5 eV (a Lorentzian's half width), and fitted to 1/(ρ + aη) + cη. The result is the cells' mean ρ, and the extrapolation is our own. The atoms are at rest, so it leaves out phonons, as well as grain boundaries, surfaces, spin–orbit coupling and localisation beyond the cell.", "structures found by": "Three supercells of different shapes each had 106 Ni and 106 Al sites. In each, 6 random Ni atoms were replaced by Al. Each cell was shaken and relaxed on the learned potential PET-MAD, and PBEsol then relaxed its atoms and its cell. The disorder is frozen in, and wasn't annealed. We didn't calculate whether the crystal would hold so much, or would hold it in this form, so a real film may instead have other defects, clusters or a second phase.", "our tests": "We compared about 680 of our results with about 3 defects for each 100 sites, in PBEsol, with the dilute limit by another method and program, which they needn't match exactly. In hosts with ample carriers, about 530 defects with no spin gave a median of 0.99 times that limit, with four fifths between 0.78 and 1.22 times, and all between 0.3 and 2.5. Another 70 weak scatterers, whose limit is under 5 µΩ·cm, gave 0.8 to 2.3 times, and 34 that were run with spin 0.2 to 1.9. In semimetals and other hosts with few carriers, 46 gave 0.1 to 3.3 times. That leaves out the cases that we call unresolved and ten whose guests lay in another place, and no larger amount was compared. The functionals share these errors, so their spread is no bound on them.", "lab check": "This method narrowly passed its lab check on crystals. r²SCAN (or PBEsol, for three with moments) was off by a factor of 1.32 on average, where our limit for passing is 1.35, against the measured residual resistivities of 21 crystals with 2 to 26% of vacancies or solutes. It gave 0.6 to 1.3 times the measured value, but 3.5 times for one nitride whose perfect crystal is unstable. It put in the right order all ten pairs that differ only in amount, and whose measured values differ by over 20%. None had interstitials or exchanged atoms, and none was of NiAl, TiN, Ru, Mo, Rh or Ir.", "results": {"r²SCAN": {"the residual resistivity, in µΩ·cm": 6.6, "the same from each cell alone, µΩ·cm": [7.3, 6.5, 6.1], "the same from η of 0.2 to 0.6 eV, µΩ·cm": 7.3, "the same for the perfect crystal, which should give zero, µΩ·cm": 0.3, "states at the Fermi level, per eV and atom": 0.35, "the perfect crystal's states there": 0.38}, "PBEsol": {"the residual resistivity, in µΩ·cm": 6.4, "the same from each cell alone, µΩ·cm": [6.9, 6.3, 5.9], "the same from η of 0.2 to 0.6 eV, µΩ·cm": 7.0, "the same for the perfect crystal, which should give zero, µΩ·cm": 0.3, "states at the Fermi level, per eV and atom": 0.36, "the perfect crystal's states there": 0.39}, "LDA": {"the residual resistivity, in µΩ·cm": 6.2, "the same from each cell alone, µΩ·cm": [6.7, 6.2, 5.7], "the same from η of 0.2 to 0.6 eV, µΩ·cm": 6.9, "the same for the perfect crystal, which should give zero, µΩ·cm": 0.3, "states at the Fermi level, per eV and atom": 0.36, "the perfect crystal's states there": 0.39}}, "the methods' range, as % of their mean": 6, "the resistivity over the number of defects for each 100 of all the sites, µΩ·cm": {"r²SCAN": 2.3, "PBEsol": 2.3, "LDA": 2.2}, "each element's rough share of the states at the Fermi level within the atoms' spheres, in r²SCAN, %": {"Ni": 90, "Al": 10}, "the relaxed cells, in PBEsol": {"density, g/cm³": 5.85, "the perfect crystal's density, g/cm³": 6.1, "swelling over the perfect crystal with as many sites, % by volume (unsure by 0.5 points or more)": 2.1, "the largest principal strain of any cell against the perfect crystal, at equal volumes, % (unsure by up to 2 points)": 0.2, "rms move of the atoms from their sites, Å": 0.08, "shortest and typical distance from an atom of the first element to the nearest of the second, Å": {"Ni–Ni": [2.77, 2.83], "Ni–Al": [2.39, 2.45], "Al–Al": [2.56, 2.78]}}, "the first cell": {"vectors, Å": [[-0.002, -11.529, 5.753], [2.873, -5.753, -11.484], [14.378, 2.882, 2.871]], "atoms, Å": [["Al", 4.26, -10.19, -7.23], ["Al", 4.3, -15.81, -4.3], ["Al", 4.22, -13.01, -4.22], ["Al", 4.31, -12.95, -1.4], ["Al", 4.16, -10.14, -4.17], ["Al", 4.33, -10.11, -1.41], ["Al", 4.22, -10.02, 1.36], ["Al", 4.26, -10.0, 4.37], ["Al", 2.85, -8.65, -8.73], ["Al", 4.29, -7.06, -7.18], ["Al", 4.23, -7.12, -4.22], ["Al", 4.33, -7.22, -1.44], ["Al", 4.32, -7.21, 1.4], ["Al", 4.42, -7.28, 4.19], ["Al", 4.3, -4.31, -7.16], ["Al", 4.32, -4.31, -4.28], ["Al", 4.33, -4.32, -1.44], ["Al", 4.32, -4.33, 1.4], ["Al", 7.29, -10.06, -7.33], ["Al", 4.21, -13.02, 1.4], ["Al", 4.27, -1.47, -1.36], ["Al", 4.26, -1.49, 1.39], ["Al", 7.12, -15.76, -4.37], ["Al", 7.31, -13.05, -4.17], ["Al", 7.19, -12.97, -1.4], ["Al", 5.83, -11.59, -5.7], ["Al", 7.35, -10.1, -4.14], ["Al", 7.19, -10.09, -1.42], ["Al", 7.3, -10.03, 1.35], ["Al", 5.76, -11.51, 2.84], ["Al", 7.26, -10.02, 4.37], ["Al", 7.17, -7.2, -7.2], ["Al", 5.72, -8.67, -5.66], ["Al", 7.28, -7.12, -4.23], ["Al", 7.19, -7.21, -1.44], ["Al", 7.2, -7.21, 1.42], ["Al", 7.19, -7.19, 4.3], ["Al", 10.07, -12.94, -4.3], ["Al", 7.12, -4.26, -7.09], ["Al", 7.2, -4.31, -4.29], ["Al", 7.19, -4.32, -1.44], ["Al", 7.2, -4.33, 1.41], ["Al", 7.19, -4.33, 4.31], ["Al", 7.28, -13.04, 1.38], ["Al", 7.26, -1.49, -1.39], ["Al", 7.28, -1.5, 1.35], ["Al", 10.12, -7.29, -7.11], ["Al", 7.29, -10.0, 7.11], ["Al", 10.09, -12.98, -1.41], ["Al", 10.08, -10.09, -4.31], ["Al", 10.08, -10.07, -1.43], ["Al", 10.07, -10.08, 1.45], ["Al", 10.06, -10.07, 4.31], ["Al", 10.07, -7.21, -4.31], ["Al", 10.1, -7.19, -1.43], ["Al", 10.06, -7.21, 1.45], ["Al", 10.07, -7.18, 4.3], ["Al", 12.93, -12.92, -4.3], ["Al", 8.68, -5.7, -8.64], ["Al", 10.18, -4.26, -7.09], ["Al", 10.09, -4.32, -4.29], ["Al", 10.1, -4.33, -1.44], ["Al", 10.06, -4.35, 1.43], ["Al", 10.06, -4.34, 4.3], ["Al", 10.08, -1.44, -4.29], ["Al", 10.07, -1.44, -1.44], ["Al", 10.06, -1.44, 1.44], ["Al", 12.93, -7.2, -7.19], ["Al", 10.05, 1.46, 1.45], ["Al", 12.94, -12.95, -1.42], ["Al", 12.94, -10.09, -4.3], ["Al", 12.93, -10.08, -1.42], ["Al", 12.94, -10.07, 1.46], ["Al", 12.93, -10.07, 4.33], ["Al", 12.95, -7.21, -4.31], ["Al", 12.94, -7.22, -1.42], ["Al", 12.94, -7.22, 1.45], ["Al", 12.92, -7.21, 4.31], ["Al", 12.93, -7.19, 7.18], ["Al", 12.94, -4.32, -7.18], ["Al", 12.9, -4.4, -4.37], ["Al", 12.87, -4.41, -1.35], ["Al", 12.93, -4.33, 1.44], ["Al", 12.91, -4.34, 4.29], ["Al", 15.79, -10.09, -4.31], ["Al", 12.88, -1.34, -4.36], ["Al", 12.84, -1.33, -1.33], ["Al", 12.93, -1.43, 1.44], ["Al", 12.83, -1.53, 4.2], ["Al", 12.93, 1.46, 1.44], ["Al", 15.72, -4.2, -7.26], ["Al", 15.79, -12.94, -1.43], ["Al", 15.79, -10.08, -1.42], ["Al", 15.77, -10.1, 1.48], ["Al", 1.42, -12.95, 1.47], ["Al", 15.75, -7.25, -4.23], ["Al", 15.79, -7.21, -1.41], ["Al", 1.41, -10.09, -1.41], ["Al", 1.42, -10.09, 1.44], ["Al", 1.43, -10.06, 4.31], ["Al", 15.81, -4.32, -4.28], ["Al", 15.86, -4.39, -1.36], ["Al", 1.4, -7.19, -1.44], ["Al", 1.42, -7.21, 1.42], ["Al", 4.22, -13.0, -7.26], ["Al", 15.84, -1.39, -4.36], ["Al", 14.32, -2.83, -2.8], ["Al", 1.49, -4.23, -4.2], ["Al", 1.39, -4.32, -1.42], ["Al", 1.51, -4.44, 1.36], ["Al", 1.42, -1.42, -1.43], ["Al", 4.37, -7.09, -10.12], ["Ni", 14.31, -2.83, 5.69], ["Ni", 2.87, -17.23, -5.74], ["Ni", 2.86, -14.38, -5.74], ["Ni", 2.85, -14.4, -2.84], ["Ni", 2.87, -11.54, -5.73], ["Ni", 2.81, -11.57, -2.8], ["Ni", 2.84, -11.53, 0.0], ["Ni", 2.94, -11.51, 2.9], ["Ni", 2.97, -8.66, -5.76], ["Ni", 2.86, -8.66, -2.81], ["Ni", 2.84, -8.61, -0.04], ["Ni", 2.85, -8.63, 2.85], ["Ni", 2.84, -5.79, -8.65], ["Ni", 2.79, -5.73, -5.71], ["Ni", 2.85, -5.73, -2.82], ["Ni", 2.9, -5.79, -0.05], ["Ni", 2.91, -5.8, 2.91], ["Ni", 2.84, -2.91, -5.76], ["Ni", 2.88, -2.85, -2.81], ["Ni", 2.83, -2.92, 0.01], ["Ni", 2.89, 0.05, -0.02], ["Ni", 5.73, -14.23, -5.74], ["Ni", 5.73, -14.4, -2.83], ["Ni", 5.77, -11.55, -2.93], ["Ni", 5.75, -11.53, 0.1], ["Ni", 5.63, -8.65, -8.6], ["Ni", 5.74, -8.67, -2.96], ["Ni", 5.76, -8.66, -0.01], ["Ni", 5.8, -8.77, 2.83], ["Ni", 5.77, -8.62, 5.74], ["Ni", 5.81, -5.71, -8.63], ["Ni", 5.76, -5.81, -5.69], ["Ni", 5.76, -5.76, -2.87], ["Ni", 5.76, -5.77, -0.02], ["Ni", 5.78, -5.77, 2.81], ["Ni", 5.72, -2.85, -5.71], ["Ni", 5.75, -2.78, -2.87], ["Ni", 5.76, -2.88, 0.0], ["Ni", 5.79, -2.8, 2.82], ["Ni", 5.76, 0.02, 0.02], ["Ni", 8.68, -14.54, -2.82], ["Ni", 8.52, -11.52, -5.75], ["Ni", 8.69, -11.56, -2.79], ["Ni", 8.66, -11.54, -0.01], ["Ni", 8.57, -11.53, 2.88], ["Ni", 8.53, -8.67, -5.73], ["Ni", 8.68, -8.6, -2.83], ["Ni", 8.66, -8.61, -0.04], ["Ni", 8.64, -8.63, 2.87], ["Ni", 8.67, -8.57, 5.73], ["Ni", 8.64, -5.76, -5.82], ["Ni", 8.67, -5.73, -2.84], ["Ni", 8.64, -5.77, -0.01], ["Ni", 8.6, -5.77, 2.86], ["Ni", 8.68, -2.91, -5.74], ["Ni", 8.65, -2.9, -2.87], ["Ni", 8.69, -2.93, -0.02], ["Ni", 8.63, -2.9, 2.86], ["Ni", 8.65, 0.01, -0.01], ["Ni", 11.52, -14.38, -2.86], ["Ni", 11.5, -11.51, -5.74], ["Ni", 11.49, -11.52, -2.85], ["Ni", 11.48, -11.49, 0.0], ["Ni", 11.49, -11.5, 2.89], ["Ni", 11.54, -8.67, -5.72], ["Ni", 11.51, -8.64, -2.88], ["Ni", 11.51, -8.64, 0.02], ["Ni", 11.49, -8.65, 2.89], ["Ni", 11.48, -8.63, 5.76], ["Ni", 11.43, -5.76, -8.61], ["Ni", 11.49, -5.81, -5.75], ["Ni", 11.52, -5.78, -2.88], ["Ni", 11.49, -5.81, 0.04], ["Ni", 11.49, -5.77, 2.86], ["Ni", 11.5, -5.76, 5.73], ["Ni", 11.56, -2.85, -5.7], ["Ni", 11.62, -2.87, -2.86], ["Ni", 11.49, -2.89, 0.01], ["Ni", 11.45, -2.92, 2.82], ["Ni", 11.45, 0.06, 0.05], ["Ni", 11.48, 0.02, 2.86], ["Ni", 14.33, -14.35, -2.89], ["Ni", 14.36, -11.51, -2.86], ["Ni", 14.37, -11.51, 0.01], ["Ni", 14.36, -11.6, 2.92], ["Ni", 14.37, -8.65, -5.74], ["Ni", 14.36, -8.66, -2.84], ["Ni", 14.37, -8.66, 0.02], ["Ni", 14.37, -8.64, 2.9], ["Ni", 14.36, -8.64, 5.76], ["Ni", 14.47, -5.77, -5.77], ["Ni", 14.36, -5.71, -2.85], ["Ni", 14.37, -5.79, 0.02], ["Ni", 14.36, -5.76, 2.87], ["Ni", 14.34, -5.78, 5.71], ["Ni", 14.35, -2.86, -5.67], ["Ni", 14.35, -2.86, -0.07], ["Ni", 14.35, -2.9, 2.87], ["Ni", 14.36, 0.04, 0.03], ["Ni", 14.36, 0.0, 2.97]]}, "run_times": ["relaxations with the learned potential PET-MAD, and not DFT, 4 runs (212 atoms): 25 to 32 s each on 4 vCPUs (AMD EPYC).", "PBEsol test for moments, in VASP, 4 runs (212 atoms): 1,815 to 2,618 s each on 32 vCPUs (AMD EPYC).", "PBEsol relaxation, in VASP, 4 runs (212 atoms): 535 to 4,824 s each on 32 vCPUs (AMD EPYC).", "r²SCAN single point with optical matrix elements, in VASP, 6 runs (212 atoms): 1,912 to 4,125 s each on 32 vCPUs (AMD EPYC, Intel Xeon).", "PBEsol single point with optical matrix elements, in VASP, 6 runs (212 atoms): 1,416 to 2,700 s each on 32 vCPUs (AMD EPYC, Intel Xeon).", "LDA single point with optical matrix elements, in VASP, 6 runs (212 atoms): 1,559 to 3,003 s each on 32 vCPUs (AMD EPYC)."]}